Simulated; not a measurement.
{"formula": "C24H10Cl4N2", "space_group": "C2/c", "property": "electric field gradients and quadrupole couplings", "method": {"name": "r²SCAN+rVV10", "program": "dft", "known_error": "In our tests on 74 crystals, 83 quadrupole couplings of various elements lay typically 10% from the measured ones, and within 25% four times in five, though small ones can be far off."}, "notes": ["The gradients are for atoms at rest. Vzz is the tensor's principal value of largest size. A coupling is the size of eQVzz/h, for the isotope's tabulated quadrupole moment Q (Stone, IAEA, INDC(NDS)-0833, 2021). A site's number counts its element's sites in the structure's order.", "Our tests had no ²H, and no ¹⁴N in a molecule. Where water or a CH₃, NH₃ or NH₄ group turns, a measured coupling is an average, and can be far smaller."], "caution": "Some of these results are doubtful; see the notes after them.", "structure": {"cell": {"a": 11.682, "b": 15.601, "c": 10.491, "beta": 104.28}, "sites": [["C", "4e", 0, 0.1481, 0.25], ["C", "4e", 0, 0.3284, 0.25], ["C", "8f", 0.0437, 0.1928, 0.1563], ["C", "8f", 0.0452, 0.283, 0.1586], ["C", "8f", 0.0861, 0.1487, 0.059], ["C", "8f", 0.1473, 0.2826, 0.7379], ["C", "8f", 0.1534, 0.3715, 0.7342], ["C", "8f", 0.1809, 0.1413, 0.6462], ["C", "8f", 0.1851, 0.2329, 0.645], ["C", "8f", 0.1963, 0.413, 0.6385], ["C", "8f", 0.2186, 0.0941, 0.5556], ["C", "8f", 0.23, 0.2747, 0.5469], ["C", "8f", 0.2352, 0.3658, 0.5436], ["H", "8f", 0.1142, 0.2505, 0.8132], ["H", "8f", 0.125, 0.409, 0.8078], ["H", "8f", 0.1465, 0.1106, 0.7218], ["H", "8f", 0.201, 0.4825, 0.6368], ["H", "8f", 0.2134, 0.0246, 0.5563], ["N", "8f", 0.1201, 0.1147, 0.9774], ["Cl", "4e", 0, 0.039, 0.25], ["Cl", "4e", 0, 0.4376, 0.25], ["Cl", "8f", 0.1045, 0.3363, 0.0488]], "relaxed_in": "r²SCAN+rVV10", "starting_structure": "a measured one from the Crystallography Open Database"}, "values": {"sites": {"C1": {"Vzz_1e21_V_per_m2": -2.73, "asymmetry": 0.31}, "C2": {"Vzz_1e21_V_per_m2": 2.38, "asymmetry": 0.72}, "C3": {"Vzz_1e21_V_per_m2": -0.86, "asymmetry": 0.86}, "C4": {"Vzz_1e21_V_per_m2": -2.67, "asymmetry": 0.43}, "C5": {"Vzz_1e21_V_per_m2": -3.16, "asymmetry": 0.03}, "C6": {"Vzz_1e21_V_per_m2": 2.88, "asymmetry": 0.1}, "C7": {"Vzz_1e21_V_per_m2": 2.93, "asymmetry": 0.19}, "C8": {"Vzz_1e21_V_per_m2": 2.93, "asymmetry": 0.35}, "C9": {"Vzz_1e21_V_per_m2": 2.88, "asymmetry": 0.16}, "C10": {"Vzz_1e21_V_per_m2": 2.79, "asymmetry": 0.16}, "C11": {"Vzz_1e21_V_per_m2": 2.94, "asymmetry": 0.35}, "C12": {"Vzz_1e21_V_per_m2": 2.63, "asymmetry": 0.01}, "C13": {"Vzz_1e21_V_per_m2": 2.86, "asymmetry": 0.14}, "H1": {"Vzz_1e21_V_per_m2": 2.85, "asymmetry": 0.07, "isotope": "2H", "quadrupole_coupling_size_MHz": 0.197, "highest_NQR_line_MHz": 0.151}, "H2": {"Vzz_1e21_V_per_m2": 2.9, "asymmetry": 0.06, "isotope": "2H", "quadrupole_coupling_size_MHz": 0.2, "highest_NQR_line_MHz": 0.153}, "H3": {"Vzz_1e21_V_per_m2": 2.83, "asymmetry": 0.06, "isotope": "2H", "quadrupole_coupling_size_MHz": 0.196, "highest_NQR_line_MHz": 0.15}, "H4": {"Vzz_1e21_V_per_m2": 2.85, "asymmetry": 0.07, "isotope": "2H", "quadrupole_coupling_size_MHz": 0.197, "highest_NQR_line_MHz": 0.151}, "H5": {"Vzz_1e21_V_per_m2": 2.82, "asymmetry": 0.07, "isotope": "2H", "quadrupole_coupling_size_MHz": 0.195, "highest_NQR_line_MHz": 0.149}, "N": {"Vzz_1e21_V_per_m2": -8.24, "asymmetry": 0.16, "isotope": "14N", "quadrupole_coupling_size_MHz": 4.07, "highest_NQR_line_MHz": 3.22}, "Cl1": {"Vzz_1e21_V_per_m2": 37.9, "asymmetry": 0.16, "Vzz_axis": "along b (towards a neighbouring C)", "isotope": "35Cl", "quadrupole_coupling_size_MHz": 74.9, "highest_NQR_line_MHz": 37.6}, "Cl2": {"Vzz_1e21_V_per_m2": 38.4, "asymmetry": 0.16, "Vzz_axis": "along b (towards a neighbouring C)", "isotope": "35Cl", "quadrupole_coupling_size_MHz": 75.9, "highest_NQR_line_MHz": 38.1}, "Cl3": {"Vzz_1e21_V_per_m2": 37.6, "asymmetry": 0.21, "Vzz_axis": "towards a neighbouring C", "isotope": "35Cl", "quadrupole_coupling_size_MHz": 74.3, "highest_NQR_line_MHz": 37.4}}}, "ground_state": {"method": "r²SCAN+rVV10", "program": "dft", "energy_above_hull_meV_per_atom": 323, "magnetic_order": "none"}, "notes_on_the_results": {"notes": ["By Löwdin's projections, Cl1's p orbital along the axis of Vzz holds 1.22 electrons, and the two across it 1.91 each on average; Cl2's p orbital along the axis of Vzz holds 1.23 electrons, and the two across it 1.92 each on average; Cl3's p orbital along the axis of Vzz holds 1.23 electrons, and the two across it 1.91 each on average. These counts move charge from anions to cations, so they compare only between sites with like neighbours, and to about 0.03 electron. In our tests such counts followed large changes of a gradient, but not always those of about 10%.", "Where the asymmetry is near 1, Vzz's sign and axis say little.", "The remaining notes are on the crystal's structure and ground state.", "Its volume ends 6% smaller than in the measured structure from which it began. The calculation leaves out thermal and zero-point expansion.", "In our tests on crystals of molecules, so narrow a gap in r²SCAN+rVV10 was typically 25 to 40% narrower than HSE06's, which may itself be too narrow."]}, "run_times": {"this_property": ["r²SCAN+rVV10 single point with electric field gradients (80 atoms, 45 k-points): 43 s on 16 vCPUs (Intel Xeon).", "r²SCAN+rVV10 single point (80 atoms, 45 k-points): 78 s on 16 vCPUs (Intel Xeon).", "Together these used 32 vCPU-minutes."]}}